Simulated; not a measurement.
{"formula": "Ga4SbAs3", "space_group": "P-43m", "property": "shifts of the vibrations at Γ with pressure", "method": {"name": "harmonic modes at Γ, from force constants by displacements in r²SCAN+rVV10, in cells with 2% less and more volume, with the shape and atoms relaxed", "program": "The DFT code, with our own scripts for the modes and their slopes", "known_error": "In our tests on 14 insulators without moments, half of 62 measured slopes, all under 10 cm⁻¹ per GPa, were met within 0.4, and nine in ten within 1.1."}, "notes": ["A Grüneisen parameter is −d ln ν/d ln V, and a slope is that times the frequency over the bulk modulus, both at zero pressure and 0 K.", "In our tests, two codes' Grüneisen parameters differed by up to 0.15 for lines above 170 cm⁻¹, and mostly by up to 0.4 for those from 90 to 150, and none under 90 was compared. For a line near 90 cm⁻¹ that pressure softens fast, they were −5.9 and −4.4.", "Polar modes are taken at their transverse frequencies.", "The values leave out spin–orbit coupling.", "The remaining notes are on the crystal's structure and ground state.", "With spin–orbit coupling a gap in r²SCAN+rVV10 is usually too narrow, so it needn't be nearer the real one than the gap without."], "caution": "The crystal's structure or ground state is in some doubt; see the notes after the results.", "values": {"highest_mode_slope_cm-1_per_GPa": 4.5, "highest_mode_gruneisen_parameter": 1.22, "least_gruneisen_parameter_of_modes_from_50_cm-1": -1.3, "modes": [{"frequency_cm-1": 71, "symmetry": "T2", "allowed_in": "Raman and infrared", "gruneisen_parameter": -1.3, "slope_cm-1_per_GPa": -1.3, "kinetic_energy_and_motion": "Ga 49%, Sb 31%, As 20%"}, {"frequency_cm-1": 74, "symmetry": "T1", "allowed_in": "neither Raman nor infrared", "gruneisen_parameter": -1.2, "slope_cm-1_per_GPa": -1.3, "kinetic_energy_and_motion": "Ga 58%, As 42%"}, {"frequency_cm-1": 206, "symmetry": "T2", "allowed_in": "Raman and infrared", "gruneisen_parameter": 1.2, "slope_cm-1_per_GPa": 3.6, "kinetic_energy_and_motion": "As 68%, Sb 27%"}, {"frequency_cm-1": 224, "symmetry": "E", "allowed_in": "Raman", "gruneisen_parameter": 1.09, "slope_cm-1_per_GPa": 3.6, "kinetic_energy_and_motion": "Ga 100%; stretches Ga–As"}, {"frequency_cm-1": 238, "symmetry": "T2", "allowed_in": "Raman and infrared", "gruneisen_parameter": 1.67, "slope_cm-1_per_GPa": 5.8, "kinetic_energy_and_motion": "Ga 49%, As 34%, Sb 17%; stretches Ga–As and Ga–Sb"}, {"frequency_cm-1": 240, "symmetry": "A1", "allowed_in": "Raman", "gruneisen_parameter": 0.93, "slope_cm-1_per_GPa": 3.2, "kinetic_energy_and_motion": "Ga 100%; stretches Ga–Sb"}, {"frequency_cm-1": 241, "symmetry": "T1", "allowed_in": "neither Raman nor infrared", "gruneisen_parameter": 1.71, "slope_cm-1_per_GPa": 6.0, "kinetic_energy_and_motion": "As 58%, Ga 42%; stretches Ga–As"}, {"frequency_cm-1": 256, "symmetry": "T2", "allowed_in": "Raman and infrared", "gruneisen_parameter": 1.22, "slope_cm-1_per_GPa": 4.5, "kinetic_energy_and_motion": "Ga 53%, As 42%; stretches Ga–As"}], "bulk_modulus_GPa": 69}, "structure": {"cell": {"a": 5.764}, "sites": [["Ga", "4e", 0.2584, 0.2584, 0.2584], ["Sb", "1a", 0, 0, 0], ["As", "3c", 0, 0.5, 0.5]], "relaxed_in": "r²SCAN+rVV10", "starting_structure": "an ordered model of a disordered alloy, made by putting other elements into a structure from the Materials Project or the Crystallography Open Database and relaxing it with the learned potential PET-OMat"}, "ground_state": {"method": "r²SCAN+rVV10", "program": "dft", "energy_above_hull_meV_per_atom": 29, "magnetic_order": "none"}, "notes_on_the_results": {"notes": ["A separate calculation of its harmonic spectrum, by frozen waves, found no imaginary mode at its own wavevectors.", "The remaining notes are on the crystal's structure and ground state.", "In r²SCAN+rVV10, a gap as narrow as this crystal's is often half the real one, or less."]}, "run_times": {"this_property": ["r²SCAN+rVV10 relaxation in a fixed cell, 3 runs (8 atoms, 256 k-points): from 13 s (1 step) to 24 s (3 steps) on 4 vCPUs (Intel Xeon), summing to 56 s.", "r²SCAN+rVV10 finite-difference Γ-point phonons with their ground state, 3 runs (8 atoms, 256 k-points): 35 to 44 s each on 16 vCPUs (AMD EPYC), summing to 1.9 min.", "Together these used 34 vCPU-minutes."]}}